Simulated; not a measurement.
{"formula": "Ba5Sb3F", "space_group": "I4/mcm", "property": "relaxed structure and formation energy", "method": {"name": "r²SCAN+rVV10", "program": "dft", "known_error": "On compounds with a large volume per atom in our tests, it missed measured formation enthalpies by 0.06 eV per atom and volumes by 1.7% on average. Its competing phases and elements may have used one too. Put on one zero, their energies agreed within 0.13 meV per atom in nine of ten, but about one magnetic run in fifty ended in another state."}, "notes": ["A learned potential took the relaxation's first steps, and DFT finished it. No distortion of lower symmetry was looked for, except any that an order of spins or orbitals brings, so the crystal may be unstable against one.", "The values with spin–orbit coupling rest on a further run, with no atom moved. All the others leave it out.", "The hull is built from a list of measured and predicted phases of these elements, in the same method. Most of those were relaxed by a learned potential and then loosely by DFT, which in a few left the potential's cell as it was.", "A label such as Ba1 counts that element's sites, in the structure's order.", "The formation energy is relative to bcc Ba, rhombohedral Sb and F₂ molecules.", "Our list of phases has no other structure of this formula, so none was compared.", "Without spin–orbit coupling, a narrow gap in r²SCAN+rVV10 of a compound of Sb, Te, Hg or Tl can be too wide as well as too narrow.", "With spin–orbit coupling a gap in r²SCAN+rVV10 is usually too narrow, so it needn't be nearer the real one than the gap without."], "structure": {"cell": {"a": 9.401, "c": 15.391}, "sites": [["Ba", "4c", 0, 0, 0], ["Ba", "16l", 0.1532, 0.6532, 0.1426], ["Sb", "4a", 0, 0, 0.25], ["Sb", "8h", 0.3488, 0.8488, 0], ["F", "4b", 0, 0.5, 0.25]], "relaxed_in": "r²SCAN+rVV10", "before_relaxation": {"source": "a guess, made by putting other elements into another crystal's structure, and relaxing or resizing it with learned potentials", "space_group": "I4/mcm", "cell": {"a": 9.419, "c": 15.637}, "sites": [["Ba", "4c", 0, 0, 0], ["Ba", "16l", 0.152, 0.652, 0.1412], ["Sb", "4a", 0, 0, 0.25], ["Sb", "8h", 0.3478, 0.8478, 0], ["F", "4b", 0, 0.5, 0.25]]}}, "values": {"formation_energy_eV_per_atom": -1.813, "energy_above_hull_meV_per_atom": 0, "cohesive_energy_eV_per_atom": 4.08, "band_gap_eV": 0.88, "gap_is_direct": false, "least_direct_gap_eV": 1.01, "density_g_per_cm3": 5.23, "volume_Å3_per_atom": 37.78, "magnetic_order": "none", "formation_energy_with_spin_orbit_eV_per_atom": -1.815, "band_gap_with_spin_orbit_eV": 0.72, "least_direct_gap_with_spin_orbit_eV": 0.88, "dimensions_of_bonding": 3, "is_polar": false, "nearest_neighbours_Å": {"Ba–F": 2.62, "Ba–Sb": 3.4}, "neighbours": {"Ba1": "6 Sb (4 at 3.57 and 2 at 3.85 Å) and 8 Ba at 4.19 Å", "Ba2": "1 F at 2.62 Å, 5 Sb (1 at 3.40, 2 at 3.61 and 2 at 3.93 Å) and 4 Ba (1 at 4.07 and 3 at 4.19 Å)", "Sb1": "10 Ba (2 at 3.85 and 8 at 3.93 Å)", "Sb2": "8 Ba (2 at 3.40, 2 at 3.57 and 4 at 3.61 Å)", "F": "4 Ba at 2.62 Å [FBa₄ tetrahedron, angles 102 to 113°]"}, "lowest_mixture_of_other_formulas": [{"formula": "Ba3Sb2", "space_group": "Pnma", "share_of_atoms": 0.833, "formation_energy_eV_per_atom": -1.299, "structure_is_from": "our own calculations"}, {"formula": "BaF2", "space_group": "Fm-3m", "share_of_atoms": 0.167, "formation_energy_eV_per_atom": -4.222, "structure_is_from": "the Materials Project"}], "energy_above_that_mixture_meV_per_atom": -27}, "notes_on_the_results": {"notes": ["The relaxed crystal is itself among the listed phases, one built by analogy with a form of Ba₅Ge₃F.", "No moments survive from a start with parallel spins.", "The band gap is indirect, from Γ to the zone-boundary point k = (0, 0, 1). The least direct gap lies at the zone-boundary point k = (0, 0, 1). Here k is in the reciprocal axes of the conventional cell."]}, "run_times": {"relaxation_and_ground_state": ["The learned potential PET-MAD, first guess at the structure, which DFT may not use (18 atoms): 13 s on 4 vCPUs (AMD EPYC).", "r²SCAN+rVV10 single point, 2 runs (18 atoms, 16 k-points): 21 s (spin-polarised) and 22 s on 4 vCPUs (AMD EPYC).", "r²SCAN+rVV10 relaxation, 2 runs (18 atoms): 11 s (3×3×3 k-mesh, 5 steps) and 11 s (75 k-points, 2 steps) on 16 vCPUs (AMD EPYC).", "r²SCAN+rVV10 single point with band energies, 2 runs (18 atoms, 32 k-points): 10 s (bands at 13 k-points) and 20 s (bands at 43 k-points) on 16 vCPUs (AMD EPYC).", "r²SCAN+rVV10+SOC single point with band energies, 2 runs (18 atoms, 16 k-points): 21 s (bands at 8 k-points) and 48 s (with a search for the band edges over many further k-points) on 16 vCPUs (AMD EPYC).", "Together these used 36 vCPU-minutes."]}}